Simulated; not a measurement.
{"formula": "Pd6Cu5P", "space_group": "Immm", "property": "plasma frequency and Fermi velocity", "method": {"name": "r²SCAN", "program": "The DFT code and BoltzTraP2 26.3.1", "known_error": "In our tests on 28 metals, its plasma frequencies missed the measured ones by 13% in the median and were mostly too high, most of all in the magnets Fe and FeSn, at 1.7 and 2.6 times the measured."}, "notes": ["BoltzTraP2 interpolated the bands from 1513 irreducible k-points. The sums over the Fermi surface are at 300 K, without spin–orbit coupling. The plasma frequency is Drude's, unscreened. All electrons are taken to have one mean free path λ, which isn't calculated. Correlations that make electrons heavier are left out."], "values": {"plasma_frequency_eV": 4.64, "rms_fermi_velocity_1e5_m_per_s": 6.31, "resistivity_times_mean_free_path_1e-16_ohm_m2": 15.0, "lowest_plasma_frequency_eV": 4.2, "highest_plasma_frequency_eV": 5.15, "resistivity_times_mean_free_path_along_best_axis_1e-16_ohm_m2": 12.2, "resistivity_times_mean_free_path_along_worst_axis_1e-16_ohm_m2": 18.4}, "structure": {"cell": {"a": 4.076, "b": 6.52, "c": 11.973}, "sites": [["Pd", "4g", 0, 0.2816, 0], ["Pd", "8l", 0, 0.2289, 0.341], ["Cu", "2b", 0, 0.5, 0.5], ["Cu", "4i", 0, 0, 0.1576], ["Cu", "4j", 0.5, 0, 0.3082], ["P", "2c", 0.5, 0.5, 0]], "relaxed_in": "r²SCAN", "starting_structure": "a calculated one from the Alexandria database"}, "ground_state": {"method": "r²SCAN", "program": "dft", "energy_above_hull_meV_per_atom": 13, "magnetic_order": "none"}, "notes_on_the_results": {"notes": ["The plasma frequency is 5.15 eV along b, 4.51 along a and 4.20 along c, with a root mean square of 4.64. On their own k-mesh, these sums have 0.27 states per eV and atom at the Fermi level.", "The resistivity times λ is 12.2 × 10⁻¹⁶ Ω m² along b, 15.6 along a and 18.4 along c, with a harmonic mean of 15.0."]}, "run_times": {"this_property": ["r²SCAN single point with band energies, 8 runs (12 atoms, 300 k-points): from 12 s (bands at 93 k-points) to 29 s (bands at 560 k-points) on 16 vCPUs, summing to 3.1 min.", "BoltzTraP2, band interpolation and Boltzmann transport, 4 runs (12 atoms, 4 bands): from 7 s (93 irreducible k-points) to 16 s (1,513 irreducible k-points) on 4 vCPUs, summing to 39 s.", "Together these used 52 vCPU-minutes."]}}